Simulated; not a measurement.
{"formula": "Sr3HoRhO6", "space_group": "R-3c", "property": "large polarons", "method": {"name": "r²SCAN, by Fröhlich's model and Feynman's solution of it, from the band masses, the Born charges and the vibrations at Γ", "program": "our DFT code", "known_error": "In our tests on six simple semiconductors and halides, the electrons' coupling lay within 20% of the value that follows from measurements in five (listed by Devreese, arXiv:cond-mat/0004497) and was half of it in CuCl (whose measured phonon we took from memory), and holes, edges of d or f bands and compounds of Pb, Bi or Po weren't tested; none of those tests used our PAW files with 4f in the core."}, "notes": ["With 4f held in the core, the band edges are those of the other electrons, and the real crystal may have a 4f level between them.", "Masses are in electron masses, at the polar phonons' energy from each band edge, and α is the Fröhlich coupling. The model leaves out short-range forces, which can trap a carrier whatever its α.", "Here k is in the reciprocal vectors of the cell that is given.", "The remaining notes are on the crystal's structure and ground state.", "Ho is calculated as trivalent, with its 4f electrons held in the core, so their moment and levels are left out. Its PAW file is pslibrary's, regenerated with an added f projector that was set by agreement with VASP.", "The gap in r²SCAN is usually too narrow, but the 4f levels that are left out, above all Pr's and Tb's, can really lie inside a wide gap, and make the real one narrower still."], "structure": {"cell": {"a": 9.77, "c": 11.289}, "sites": [["Sr", "18e", 0.3694, 0, 0.25], ["Ho", "6a", 0, 0, 0.25], ["Rh", "6b", 0, 0, 0], ["O", "36f", 0.022, 0.1782, 0.387]], "relaxed_in": "r²SCAN", "starting_structure": "a calculated one from the Materials Project"}, "values": {"electron_frohlich_coupling": 5.6, "electron_polaron_binding_meV": null, "electron_polaron_mass_m_e": null, "hole_frohlich_coupling": null, "hole_polaron_binding_meV": null, "hole_polaron_mass_m_e": null, "mean_longitudinal_polar_phonon_meV": 52}, "ground_state": {"method": "r²SCAN", "program": "our DFT code", "energy_above_hull_meV_per_atom": 0, "magnetic_order_without_4f_moments": "none"}, "notes_on_the_results": {"notes": ["ε∞ is 4.43 and ε₀ is 13.2, and 1/ε∞ − 1/ε₀, as a mean over directions, is 0.150. The longitudinal polar modes that screen most lie between 30 and 74 meV.", "Electrons, at a point near k = (0.48, 0.05, 0.25): the conductivity mass is 4.9, and α uses ⟨√m⟩² = 5.2. Summed over the polar modes, α is 5.60, and with a mean phonon of 52 meV the length √(ħ/2mω) is 3.8 Å. The polaron is bound by 325 meV, and its mass is 39. With the band's anisotropy, the coupling adds to the polaron's mass, to first order, as α = 7.03 would in a round band. By direction and band, the masses run from about 2.3 to 16 or more, so one mass stands for them only roughly. The polaron's binding and mass count as no value, since so strongly coupled a carrier may well trap itself and hop, which a large polaron's model doesn't describe.", "Holes, at the zone-boundary point k = (0.5, 0.5, 0): the conductivity mass is 5.3, and α uses ⟨√m⟩² = 4.5. Summed over the polar modes, α is 5.22, and with a mean phonon of 53 meV the length √(ħ/2mω) is 4.0 Å. The polaron is bound by 297 meV, and its mass is 29. With the band's anisotropy, the coupling adds to the polaron's mass, to first order, as α = 6.08 would in a round band. By direction and band, the masses run from about 2.8 to 14 or more, so one mass stands for them only roughly. The polaron's mass is unsure, since at so strong a coupling it rises steeply with any error in α, and the carrier may trap itself. None of these numbers for the holes counts as a value, since in r²SCAN another valley at Γ, or a flat stretch of the band, lies within 0.05 eV of their edge, and the model leaves that out.", "Each band within 0.12 eV of an edge is calculated out to 0.4 Å⁻¹ from it, and interpolated smoothly between the calculated directions. The conductivity mass is from the carriers' mean squared speed in those bands, by Boltzmann's weights. Their kT is set to two fifths of the phonons' energy, so that a parabolic band's current would be carried at that energy.", "For the coupling and the range of masses, a band is taken as a parabola in each direction, which understates α and the polaron's mass where it flattens further out. Where it doesn't reach the phonons' energy, the parabola is fitted where it comes nearest to that, and is rough. In the coupling, a split-off band counts by its Boltzmann factor at 300 K, or is left out if it's over 0.04 eV away and flat in some direction. A polaron's mass is the conductivity mass times the factor that Feynman's whole solution gives for the ellipsoid that best fits its band."]}, "run_times": {"this_property": ["Our DFT code, r²SCAN DFPT Γ-point phonons, permittivity and Born charges with their ground state (22 atoms, 54 k-points, 96-point k-mesh for the field's response in a reduced basis): 7.8 min on 16 vCPUs (AMD EPYC).", "Our DFT code, r²SCAN single point with band energies, 2 runs (22 atoms, 32 k-points): 16 s (bands at 105 k-points) and 31 s (bands at 393 k-points) on 16 vCPUs (AMD EPYC).", "Our DFT code, r²SCAN single point with band energies, 3 runs (22 atoms, 32 k-points): from 9 s (bands at 1 k-point) to 10 s (bands at 3 k-points) on 4 vCPUs (AMD EPYC), summing to 28 s.", "Together these used 2.3 vCPU-hours."]}}